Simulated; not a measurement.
{"material": "amorphous Dy₀.₈Si₀.₂O₁.₆ on InP", "family": "amorphous insulators on silicon, germanium and other cubic channels", "design": {"channel": "InP", "host": "Dy", "guest": "Si", "share": 0.2, "nitrogen": 0}, "what": "band alignment of amorphous Dy₀.₈Si₀.₂O₁.₆ and InP(001), as the mean of 10 stacks", "method": "A stack is periodic, with two abrupt interfaces on InP(001), and has no native oxide, interlayer, hydrogen or fixed charge. Both of the channel's faces end in In. The insulator has just enough extra anions to take the electrons of the faces' cut bonds. The insulator was melted and quenched between the faces by the learned potential PET-MAD, with every mass set to 25 u, under restraints that keep the channel whole, its back bonds free of anions, the anions apart and the film unpolarised. Then r²SCAN relaxed it for up to about eight steps at one k-point, with the channel's inner planes held, and lined up the two sides by the potentials at their atoms. The insulator's edges are medians over 6 cells of the glass alone, which PET-MAD quenched and r²SCAN relaxed. They are from PBE0 with 1/ε∞ of exact exchange, in one snapshot of PET-MAD's zero-point and 300 K vibrations. The channel's edges are HSE06's at r²SCAN's lattice, with the valence edge raised as spin–orbit coupling raises r²SCAN's. The code is our DFT code, but for the channel's lattice and spin–orbit shift and the glass's ε∞, which are VASP's. The optical permittivity is from r²SCAN in VASP.", "check_against_measurements": {"summary": "This method failed its check, against internal photoemission from one group on 12 channels and photoemission from seven groups on silicon. Between channels, a change in the insulator's conduction edge over the channel's valence edge was 0.68 eV off (root mean square), where 0.5 was allowed and predicting no change gives 0.70. A change of insulator was 0.69 eV off for electrons, against 0.64, and 0.87 for holes, against 0.92. Without silica, both were about twice as far off as predicting no change. Against internal photoemission, the conduction edges of insulators other than silica lay 0.5 eV too low on silicon, on average, and 0.5 eV too high on germanium. Barriers for holes were 0.7 eV too high on average, and Al₂O₃'s and HfO₂'s on silicon 0.9 to 2.3 eV too high. Nine of the alloy channels weren't compared, SiGe among them. The channel's gap, which the barrier for electrons subtracts, is unchecked, as are the density, the permittivity and the bonds.", "properties": {}}, "known_limit": "Where our DFT code holds a lanthanide's 4f shell in the core, it uses pslibrary's PAW files with an added f projector. That projector was set by agreement with VASP, so a repeat in VASP isn't wholly independent.", "caveats": ["The potential feels no long-range field, and it sets where the ions near the interface end up, and so the interface's dipole. Melting eight pairs again in r²SCAN moved their mean barriers by up to 0.7 eV, and the standard errors leave that out.", "A stack has a gap if r²SCAN gives it over 0.3 eV at its one k-point. The others are averaged in, and the mean is unsound if they are the majority.", "The learned potential treated Dy as Y. DFT has Dy with its 4f shell in the core, so the edges leave out any 4f levels.", "By our own rule, a cell is partly crystallised if its cations' strongest Bragg peak is over half a perfect crystal's. Glassy ones have 0.15 to 0.4 of it, and some lie between.", "The hybrid's gaps of these glasses can miss those of real films by about 2 eV either way. Silica's is 9.9 eV against a measured 8.9 (Afanas'ev and Stesmans, 2000)."], "percent_of_stacks_with_a_gap": 100.0, "channel_gap_ev": 1.329, "values": {"electron_barrier_ev": 2.626, "hole_barrier_ev": 2.166, "insulator_gap_ev": 6.121, "density_g_cm3": 7.271, "optical_permittivity": 3.515}, "standard_errors_of_sampling": {"electron_barrier_ev": 0.137, "hole_barrier_ev": 0.112, "insulator_gap_ev": 0.073, "density_g_cm3": 0.053, "optical_permittivity": 0.021}, "standard_deviation_between_stacks_ev": 0.336, "with_the_glass_edges_from": {"r2scan": {"electron_barrier_ev": 1.965, "hole_barrier_ev": 1.025}, "hse06": {"electron_barrier_ev": 2.304, "hole_barrier_ev": 1.704}, "dielectric_dependent_pbe0_at_rest": {"electron_barrier_ev": 2.748, "hole_barrier_ev": 2.299}}, "partly_crystallised_but_counted_with_the_rest": {"stacks": "0 of 10", "cells_of_the_glass": "0 of 6"}, "definitions": "The barrier for holes is the channel's valence edge less the insulator's, and that for electrons is the insulator's conduction edge less the channel's. By our own rule, the glass's valence edge passes over one filled level for every 20 anions, which in oxides usually puts it 0.2 to 0.7 eV under the highest, and with nitrogen can put it further. Its conduction edge passes over up to as many empty levels that are spread over fewer than ten atoms.", "run_times": ["r²SCAN and HSE06 on the channel's crystal in our DFT code (8 atoms): 28 s on 16 vCPUs (AMD EPYC).", "melt, quench and vibrations of the glass with PET-MAD, 6 runs (104 atoms): 2,718 to 3,386 s each on 4 vCPUs (AMD EPYC).", "r²SCAN relaxation of the glass in our DFT code, 6 runs (104 atoms): 102 to 587 s each on 16 vCPUs (AMD EPYC, Intel Xeon).", "levels of the glass in our DFT code, once with HSE06 and twice with dielectric-dependent PBE0, 6 runs (104 atoms): 257 to 673 s each on 16 vCPUs (AMD EPYC, Intel Xeon).", "melt and quench of the insulator on the channel with PET-MAD, 10 runs (243 atoms): 909 to 1,371 s each on 16 vCPUs (AMD EPYC, Intel Xeon).", "r²SCAN relaxation of the stack in our DFT code, 10 runs (243 atoms): 251 to 944 s each on 16 vCPUs (AMD EPYC, Intel Xeon)."]}